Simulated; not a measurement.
{"material": "amorphous Ge₄₀Zr₄₀Hf₂₀ oxide", "family": "optical oxide films and glasses", "design": {"base": "Hf", "second": "Ge", "second_percent": 40, "third": "Zr", "third_percent": 40, "fourth": null, "fourth_percent": 0}, "nominal_atomic_percent": {"Ge": 13.33, "Hf": 6.67, "O": 66.67, "Zr": 13.33}, "method": "One cell of this glass, which learned potentials quenched from the melt and DFT then relaxed. One cell's values scatter about the glass's. Springs kept the hot anions from pairing. So fast a quench leaves more disorder than a real glass has, and the composition may really crystallise or unmix. VASP then calculated the cells in r²SCAN+rVV10 at one k-point, without spin. A cell counts as relaxed if no force is over 0.15 eV/Å. A learned potential proposes how the ions follow a strain or a field, and directions in which it slides are pinned. That can leave one cell's modulus a fifth too high. The moduli are Voigt's averages, an upper bound. Neighbours are counted within 1.32 times the cation's usual distance to its three nearest anions, and their means are over the cations. The mean bond length averages each kind of bond's median. The formation energy is from the elements' crystals and molecules, whose runs had their own cutoff and k-meshes, with no correction. The electrons' responses are plain r²SCAN's. The spectrum is of independent electrons on a finer mesh, with the empty bands raised by HSE06's shift. Tauc's line is fitted where α is 30,000 to 200,000 per cm, and no gap is given where it ends well below the cells' lowest transitions. The index is at 633 nm, from ε∞ in a finite field, with that spectrum's dispersion.", "check_against_measurements": {"summary": "Against measurements on dense films and bulk glasses of oxides and oxynitrides, this method's mean error, and its root-mean-square error in a change, were: density 1% low and 5% (45 cases); Young's modulus 18% low and 21% (29 cases); index 1% high and 3% (34 cases); dielectric constant κ 3% low and 37% (76 cases); Tauc gap 13% low and 23% (31 cases, and 1 with no value). Over amorphous materials of all sorts, they were 1% high and 2% for 50 bond lengths, and 1% high and 13% for 53 coordination numbers. No formation energy or thermal conductivity was compared.", "properties": {"density": {"bar": "met", "least_change_taken_as_resolved": "12%"}, "Young's modulus": {"bar": "missed, with an error in a change of 21% (23% among films), against a bar of 11% and 64% for predicting no change", "least_change_taken_as_resolved": "26%"}, "refractive index": {"bar": "missed, with an error in a change of 4.1% among films, against a bar of 3.5% and 19% for predicting no change", "least_change_taken_as_resolved": "7%"}, "dielectric constant κ": {"bar": "missed, with an error in a change of 37% (45% among films), against a bar of 15% and 90% for predicting no change", "least_change_taken_as_resolved": "57%"}, "Tauc gap": {"bar": "missed, with an error in a change of 23%, against a bar of 9% and 39% for predicting no change", "least_change_taken_as_resolved": "26%"}, "mean bond length": {"bar": "missed, with an error in a change of 2.7% among films, against a bar of 2% and 22% for predicting no change", "least_change_taken_as_resolved": "4%"}, "mean coordination number": {"bar": "missed, with an error in a change of 13% (15% among films), against a bar of 10% and 69% for predicting no change", "least_change_taken_as_resolved": "17%"}}}, "known_limit": "In the comparison with measurements, five of nine films with much La or Zr had a calculated κ of 1.6 to 1.8 times the measured one, though two of LaLuO₃ had a third too little. So a rise in κ that comes from adding either may not be real.", "atoms_in_the_cell": {"Ge": 13, "Hf": 6, "O": 64, "Zr": 13}, "density_g_per_cm3": 5.662, "youngs_modulus_gpa": 102.06, "mean_coordination": 5.406, "mean_bond_length_angstrom": 2.018, "formation_energy_ev_per_atom": -2.884, "bulk_modulus_gpa": 96.785, "shear_modulus_gpa": 38.535, "failures": [], "structure_from_the_learned_potential": {"cubic_cell_side_angstrom": 10.765, "positions_angstrom": {"Ge": [[10.175, 8.485, 0.225], [8.787, 1.839, 8.464], [5.324, 5.716, 10.636], [4.748, 7.101, 5.754], [1.623, 4.978, 7.37], [2.496, 4.385, 10.248], [7.514, 8.446, 5.424], [5.574, 9.6, 7.339], [1.357, 9.233, 4.067], [6.61, 0.258, 2.712], [5.656, 4.059, 6.016], [8.747, 4.257, 2.283], [1.23, 7.811, 8.729]], "Hf": [[8.598, 2.367, 4.874], [3.472, 1.011, 3.751], [5.491, 3.964, 2.695], [0.499, 0.889, 10.001], [3.047, 6.659, 2.908], [9.762, 4.64, 9.696]], "O": [[9.739, 2.772, 2.903], [6.433, 9.796, 5.834], [2.36, 4.906, 2.505], [4.53, 2.307, 9.483], [3.325, 6.99, 4.822], [6.006, 7.582, 4.549], [8.83, 9.291, 6.408], [10.314, 1.084, 4.909], [1.684, 2.251, 3.503], [1.101, 1.383, 7.235], [8.627, 8.799, 10.165], [0.795, 4.61, 10.709], [2.941, 9.876, 3.98], [10.714, 4.775, 7.813], [1.962, 4.277, 5.865], [5.366, 0.468, 3.855], [10.651, 8.684, 8.022], [6.804, 9.369, 8.612], [7.596, 7.108, 6.636], [2.668, 3.046, 0.556], [0.855, 9.418, 5.7], [4.906, 3.641, 4.548], [5.085, 5.595, 6.538], [9.976, 3.616, 5.555], [3.08, 1.666, 5.663], [4.484, 0.128, 7.628], [0.612, 9.78, 0.128], [2.013, 6.62, 7.713], [2.425, 0.835, 9.594], [4.299, 2.431, 2.416], [10.386, 5.07, 2.571], [7.992, 5.867, 2.793], [3.282, 8.044, 1.515], [9.593, 7.812, 1.665], [5.318, 2.952, 7.316], [3.534, 5.768, 10.556], [6.685, 9.428, 1.897], [7.43, 4.015, 5.768], [8.875, 6.203, 8.615], [9.855, 6.368, 5.372], [0.276, 7.163, 10.12], [9.758, 0.255, 8.675], [8.209, 3.649, 8.398], [2.569, 8.727, 9.253], [7.375, 3.385, 3.125], [5.049, 5.966, 2.678], [5.952, 5.288, 9.076], [4.89, 10.314, 10.56], [1.156, 7.543, 3.47], [8.654, 4.263, 0.536], [5.665, 4.056, 0.562], [0.238, 9.971, 2.957], [2.533, 3.91, 8.525], [3.014, 0.324, 1.598], [10.161, 2.583, 9.412], [7.325, 1.411, 9.424], [6.292, 1.157, 1.2], [8.794, 0.173, 0.855], [6.167, 7.054, 0.556], [4.623, 8.153, 7.129], [8.091, 0.7, 3.555], [0.38, 1.724, 1.038], [8.309, 8.252, 3.871], [8.587, 1.448, 6.737]], "Zr": [[1.034, 3.513, 2.026], [10.36, 10.606, 6.638], [9.928, 6.897, 3.439], [4.226, 1.539, 0.571], [9.905, 0.702, 2.38], [8.941, 5.239, 6.643], [6.229, 3.327, 9.171], [1.094, 2.488, 5.457], [6.69, 7.392, 2.516], [3.079, 9.498, 0.252], [7.08, 10.357, 10.583], [8.611, 8.178, 8.19], [3.331, 1.637, 7.802]]}}, "structure_relaxed_by_dft": {"cubic_cell_side_angstrom": 10.741, "positions_angstrom": {"Ge": [[10.155, 8.464, 0.234], [8.765, 1.83, 8.442], [5.326, 5.724, 10.589], [4.714, 7.094, 5.746], [1.621, 4.975, 7.317], [2.497, 4.371, 10.203], [7.491, 8.423, 5.412], [5.554, 9.587, 7.33], [1.398, 9.202, 4.072], [6.602, 0.275, 2.711], [5.613, 4.048, 5.992], [8.725, 4.237, 2.282], [1.242, 7.796, 8.709]], "Hf": [[8.551, 2.36, 4.86], [3.469, 1.042, 3.747], [5.471, 3.967, 2.678], [0.496, 0.891, 9.976], [3.046, 6.633, 2.894], [9.744, 4.637, 9.675]], "O": [[9.714, 2.767, 2.912], [6.409, 9.785, 5.82], [2.389, 4.87, 2.481], [4.514, 2.329, 9.471], [3.288, 6.994, 4.813], [5.984, 7.564, 4.544], [8.806, 9.262, 6.394], [10.286, 1.068, 4.886], [1.667, 2.237, 3.493], [1.069, 1.384, 7.236], [8.605, 8.77, 10.148], [0.797, 4.605, 10.674], [2.975, 9.87, 4.006], [10.696, 4.759, 7.793], [1.943, 4.282, 5.803], [5.371, 0.521, 3.865], [10.629, 8.665, 8.013], [6.787, 9.348, 8.598], [7.573, 7.076, 6.622], [2.649, 3.025, 0.536], [0.856, 9.372, 5.697], [4.866, 3.605, 4.527], [5.026, 5.575, 6.525], [9.932, 3.6, 5.549], [3.048, 1.668, 5.666], [4.476, 0.142, 7.632], [0.619, 9.763, 0.119], [2.029, 6.606, 7.687], [2.428, 0.828, 9.585], [4.275, 2.442, 2.39], [10.377, 5.063, 2.55], [7.972, 5.834, 2.809], [3.294, 8.03, 1.518], [9.552, 7.787, 1.667], [5.302, 2.938, 7.299], [3.534, 5.759, 10.509], [6.655, 9.413, 1.907], [7.389, 4.006, 5.747], [8.863, 6.191, 8.598], [9.854, 6.345, 5.372], [0.295, 7.139, 10.11], [9.714, 0.237, 8.665], [8.196, 3.648, 8.365], [2.587, 8.712, 9.221], [7.343, 3.359, 3.129], [5.046, 5.964, 2.68], [5.971, 5.293, 9.033], [4.884, 10.285, 10.548], [1.17, 7.517, 3.449], [8.63, 4.25, 0.533], [5.659, 4.068, 0.559], [0.281, 9.932, 2.948], [2.527, 3.89, 8.473], [3.004, 0.325, 1.613], [10.134, 2.58, 9.399], [7.301, 1.411, 9.412], [6.288, 1.171, 1.194], [8.787, 0.149, 0.875], [6.178, 7.051, 0.553], [4.597, 8.141, 7.126], [8.091, 0.684, 3.56], [0.382, 1.709, 1.038], [8.298, 8.225, 3.859], [8.556, 1.435, 6.714]], "Zr": [[1.036, 3.507, 2.007], [10.334, 10.576, 6.625], [9.925, 6.88, 3.445], [4.215, 1.532, 0.569], [9.908, 0.688, 2.398], [8.902, 5.224, 6.634], [6.219, 3.324, 9.148], [1.067, 2.479, 5.445], [6.685, 7.385, 2.518], [3.069, 9.48, 0.255], [7.069, 10.331, 10.561], [8.588, 8.157, 8.178], [3.317, 1.648, 7.793]]}}, "run_times": ["melt and quench on the learned potential PET-MAD-S 1.6 (with VASP's single points, to correct its pressure), 6 runs (96 to 99 atoms): 3,349 to 8,182 s each on 4 vCPUs (AMD EPYC, Intel Xeon).", "r²SCAN+rVV10 relaxation in VASP, 6 runs (96 to 99 atoms): 535 to 903 s each on 16 vCPUs (AMD EPYC).", "r²SCAN response to a field in VASP, 4 runs (96 to 99 atoms): 1,412 to 2,053 s each on 16 vCPUs (AMD EPYC).", "r²SCAN+rVV10 force constants in VASP, 4 runs (96 to 99 atoms): 1,031 to 1,836 s each on 16 vCPUs (AMD EPYC).", "r²SCAN+rVV10 elastic constants in VASP, 6 runs (96 to 99 atoms): 1,391 to 2,886 s each on 16 vCPUs (AMD EPYC, Intel Xeon).", "HSE06 levels in VASP, 4 runs (96 to 99 atoms): 290 to 626 s each on 16 vCPUs (AMD EPYC, Intel Xeon).", "r²SCAN optical spectrum in VASP, 4 runs (96 to 99 atoms): 887 to 1,224 s each on 16 vCPUs (AMD EPYC)."]}